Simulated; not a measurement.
{"formula": "Tl3VBr7", "space_group": "C2", "property": "electric field gradients and quadrupole couplings", "method": {"name": "r²SCAN+U+rVV10 (U = 1 eV on V)", "program": "dft", "known_error": "In our tests on 74 crystals, none a known magnet or with a U, 83 quadrupole couplings lay typically 10% from the measured ones, but small ones can be far off, and in four salts with nearly degenerate d orbitals Fe's Mössbauer splittings were mostly 1.6 to 3 times too large."}, "notes": ["The gradients are for atoms at rest. Vzz is the tensor's principal value of largest size. A coupling is the size of eQVzz/h, for the isotope's tabulated quadrupole moment Q (Stone, IAEA, INDC(NDS)-0833, 2021). A site's number counts its element's sites in the structure's order.", "Spin–orbit coupling is left out, which can move the gradients at and beside Tl. In our tests it moved some heavy elements' by next to nothing, and Bi's in Bi₂Se₃ by over half.", "We haven't compared a gradient at Tl1, Tl2 and Tl3 with measurement, so the known error doesn't cover it.", "The gradients are those of the magnetic state, whose order, uneven filling of the orbitals or slight distortion can give a site a gradient or an asymmetry that the structure's symmetry forbids. Where it makes a site's atoms differ, the largest is given. An NQR line leaves out the hyperfine field of that order, which would split it.", "The remaining notes are on the crystal's structure and ground state.", "r²SCAN+U+rVV10 can choose the wrong magnetic order, or give one to a crystal that really has none."], "caution": "Some of these results are doubtful; see the notes after them.", "values": {"sites": {"Tl1": {"Vzz_1e21_V_per_m2": 15.4, "asymmetry": 0.52}, "Tl2": {"Vzz_1e21_V_per_m2": 18.0, "asymmetry": 0.69}, "Tl3": {"Vzz_1e21_V_per_m2": -9.17, "asymmetry": 0.02}, "V": {"Vzz_1e21_V_per_m2": -7.89, "asymmetry": 0.03, "isotope": "51V", "quadrupole_coupling_size_MHz": 9.92, "highest_NQR_line_MHz": 2.13}, "Br1": {"Vzz_1e21_V_per_m2": 35.5, "asymmetry": 0.42, "Vzz_axis": "along b (towards a neighbouring Tl)", "isotope": "79Br", "quadrupole_coupling_size_MHz": 265, "highest_NQR_line_MHz": 137}, "Br2": {"Vzz_1e21_V_per_m2": -9.46, "asymmetry": 0.94, "Vzz_axis": "at 86° to its shortest bond (to V)", "isotope": "79Br", "quadrupole_coupling_size_MHz": 70.6, "highest_NQR_line_MHz": 40.2}, "Br3": {"Vzz_1e21_V_per_m2": 15.3, "asymmetry": 0.6, "Vzz_axis": "at 12° to its shortest bond (to V)", "isotope": "79Br", "quadrupole_coupling_size_MHz": 114, "highest_NQR_line_MHz": 60.2}, "Br4": {"Vzz_1e21_V_per_m2": 18.6, "asymmetry": 0.5, "Vzz_axis": "towards a neighbouring V", "isotope": "79Br", "quadrupole_coupling_size_MHz": 139, "highest_NQR_line_MHz": 72.1}}}, "structure": {"cell": {"a": 9.19, "b": 10.564, "c": 7.167, "beta": 102.05}, "sites": [["Tl", "2a", 0, 0, 0], ["Tl", "2a", 0, 0.448, 0], ["Tl", "2b", 0, 0.6835, 0.5], ["V", "2b", 0, 0.2319, 0.5], ["Br", "2a", 0, 0.7196, 0], ["Br", "4c", 0.1599, 0.2333, 0.2429], ["Br", "4c", 0.1665, 0.4046, 0.6785], ["Br", "4c", 0.1694, 0.0659, 0.676]], "relaxed_in": "r²SCAN+U+rVV10 (U = 1 eV on V)", "starting_structure": "a calculated one from the Alexandria database"}, "ground_state": {"method": "r²SCAN+U+rVV10", "program": "dft", "energy_above_hull_meV_per_atom": 63, "magnetic_order": "ferromagnetic", "kind_of_order_is_decided_in_this_method": false}, "notes_on_the_results": {"notes": ["By Löwdin's projections, Br1's p orbital along the axis of Vzz holds 1.53 electrons, and the two across it 1.88 each on average; Br3's p orbital along the axis of Vzz holds 1.70 electrons, and the two across it 1.82 each on average; Br4's p orbital along the axis of Vzz holds 1.69 electrons, and the two across it 1.84 each on average. These counts move charge from anions to cations, so they compare only between sites with like neighbours, and to about 0.03 electron. In our tests such counts followed large changes of a gradient, but not always those of about 10%.", "At Tl1, Tl2, Tl3 and V, a coarser mesh of k-points may change the gradient by up to a quarter, or by 0.04 × 10²¹ V/m² where it is small.", "Where the asymmetry is near 1, Vzz's sign and axis say little.", "The remaining notes are on the crystal's structure and ground state.", "The crystal's relaxation moved far from the starting structure.", "The crystal's relaxation began in space group Cm with 11 atoms in the primitive cell, and didn't keep that symmetry.", "The magnetic order is undecided, since the lowest states are too close to rank with confidence.", "The electrons with a U may settle in several states, and this is the lowest that a search found in this cell.", "The crystal comes out as a metal with its U, which suits insulators: a U favours moments, and an order of charges or orbitals that would open a gap can be missed."]}, "run_times": {"this_property": ["r²SCAN+U+rVV10 single point with electric field gradients, 2 runs (11 atoms, spin-polarised): 3.6 min (315 k-points) and 6.9 min (594 k-points) on 16 vCPUs (Intel Xeon).", "r²SCAN+U+rVV10 single point (11 atoms, 320 k-points, spin-polarised): 4.5 min on 16 vCPUs (Intel Xeon).", "Together these used 4.0 vCPU-hours."]}}